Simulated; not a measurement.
{"formula": "Ba3Sn13", "space_group": "Amm2", "property": "plasma frequency and Fermi velocity", "method": {"name": "r²SCAN", "program": "The DFT code and BoltzTraP2 26.3.1", "known_error": "In our tests on 28 metals, its plasma frequencies missed the measured ones by 13% in the median and were mostly too high, most of all in the magnets Fe and FeSn, at 1.7 and 2.6 times the measured."}, "notes": ["BoltzTraP2 interpolated the bands from 1352 irreducible k-points. The sums over the Fermi surface are at 300 K, without spin–orbit coupling. The plasma frequency is Drude's, unscreened. All electrons are taken to have one mean free path λ, which isn't calculated. Correlations that make electrons heavier are left out.", "The remaining notes are on the crystal's structure and ground state.", "r²SCAN puts grey tin, the reference for Sn, about 0.1 eV per atom too far below white tin, the metal (against the real difference in Mehl et al., arXiv:2010.07168). So a metal's formation energy can be about 0.1 eV too high for each Sn atom, as our fit to measured intermetallics also finds, with a wide scatter. That changes its energy above the hull only where elemental Sn is a competing phase."], "structure": {"cell": {"a": 10.964, "b": 7.331, "c": 12.687}, "sites": [["Ba", "2a", 0, 0, 0], ["Ba", "4c", 0.2503, 0, 0.338], ["Sn", "2a", 0, 0, 0.5294], ["Sn", "2b", 0.5, 0, 0.0827], ["Sn", "2b", 0.5, 0, 0.5393], ["Sn", "4c", 0.2512, 0, 0.8095], ["Sn", "4d", 0, 0.2078, 0.7351], ["Sn", "4e", 0.5, 0.2056, 0.7581], ["Sn", "8f", 0.2552, 0.215, 0.5988]], "relaxed_in": "r²SCAN", "starting_structure": "a calculated one from the Alexandria database"}, "values": {"plasma_frequency_eV": 4.17, "rms_fermi_velocity_1e5_m_per_s": 6.77, "resistivity_times_mean_free_path_1e-16_ohm_m2": 22.0, "lowest_plasma_frequency_eV": 2.0, "highest_plasma_frequency_eV": 6.36, "resistivity_times_mean_free_path_along_best_axis_1e-16_ohm_m2": 10.8, "resistivity_times_mean_free_path_along_worst_axis_1e-16_ohm_m2": 62.2}, "ground_state": {"method": "r²SCAN", "program": "dft", "energy_above_hull_meV_per_atom": 108, "magnetic_order": "none"}, "notes_on_the_results": {"notes": ["The plasma frequency is 6.36 eV along a, 2.76 along b and 2.00 along c, with a root mean square of 4.17. On their own k-mesh, these sums have 0.46 states per eV and atom at the Fermi level.", "The resistivity times λ is 10.8 × 10⁻¹⁶ Ω m² along a, 36.2 along b and 62.2 along c, with a harmonic mean of 22.0."]}, "run_times": {"this_property": ["r²SCAN single point with band energies, 9 runs (16 atoms, 96 k-points): from 34 s (bands at 40 k-points) to 5.0 min (bands at 1,352 k-points) on 16 vCPUs, summing to 16 min.", "BoltzTraP2, band interpolation and Boltzmann transport, 5 runs (16 atoms): from 3 s (6 bands, 40 irreducible k-points) to 17 s (7 bands, 1,352 irreducible k-points) on 4 vCPUs (Intel Xeon), summing to 36 s.", "Together these used 4.4 vCPU-hours."]}}